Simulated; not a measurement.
{"fragment": "Co(CO)4", "formula": "CoC4O4", "covered_by": "H*, 15 in the cell, or 12.8 a nm²", "face": "CoSi(100)", "about": "Part of a network of reactions for the thermal atomic layer deposition of CoSi on itself. The slab was cut from the crystal at rev-vdW-DF2's lattice (a = 4.419 Å), and is 7.5 Å thick, with its lowest 50% of atoms held and Co and Si outermost. In rev-vdW-DF2 it had the lowest surface energy, by only 1 to 3%, of 29 endings of 6 low-index faces that aren't polar, each in its smallest cell, at chemical potentials midway between those of the film's equilibria with its two neighbouring solids. In rev-vdW-DF2's tests of this slab with Cl, CO and an adatom, a finer k-mesh than the energies' moved an energy of adsorption by up to 0.008 eV (0.5%), a wider cell (where the site was the same) by 0.005 eV (0.3%), and more held layers by 0.01 eV (0.7%), where the percentages are of those energies' mean size. The clean slab has no moment in rev-vdW-DF2, but r²SCAN+rVV10 has a magnetic state that is 20 meV an atom lower, which isn't used.", "method": "Plane-wave PAW DFT in our DFT code. rev-vdW-DF2 made the structures and vibrations, from starts that learned potentials proposed, and r²SCAN+rVV10, optB88-vdW and RPBE are single points on those structures. optB88-vdW is close kin to rev-vdW-DF2, so their agreement shows little. RPBE has no dispersion, so it binds large fragments too weakly, to the slab and to each other. A star marks what is adsorbed. Energies are electronic, with no zero-point energy unless they say so. PET-MAD ran with D3 dispersion. The slab is Co48Si48, with its lowest 48 atoms held, in a cell of 1.17 nm² by 25 Å, with a dipole correction. Its k-mesh is 2×2 shifted for structures and 3×3 for energies, which are extrapolated from a Gaussian smearing of 0.2 eV. Each energy had a search for lower electronic states. rev-vdW-DF2's also tested for a magnet, and the other methods have spin only where it found one. In a bond or a structure the slab's atoms are marked (s) and the layer's (l), and z is from the slab's highest atom under the layer alone. Atoms count as bonded within 1.22 times the sum of their covalent radii plus 0.1 Å, and hollows of different stacking aren't told apart. Wavenumbers are with the slab held still, so by the reduced mass the stretch of a bond to one of its atoms is too low, by up to about half where that atom is much the lighter. The layer is held still too, so the stretch of a heavy atom's bond to one of its light atoms can be several times too low. The layer's copies are spectators, and whatever the equation names is added to them. Every structure has that same count, which stay whole on the slab but are arranged anew, and its energy is taken against the layer alone, as its own search arranged it, which needn't be the lowest way. What is added can squeeze the spectators into the rest of a small cell, which can cost more than on a wide face at this coverage. Only a metal atom that is added, bare or in a complex, may bond to spectators, and not if one of its ligands is their like. Any other bond to one counts as another species, and so as another step. Whether such a layer would form, or last at a process's temperature, isn't tested here.", "the_layer_alone_in_rev-vdW-DF2": {"copies_by_their_bonds": {"H to 1 Co and 1 Si": 12, "H to 1 Co": 3}}, "known_errors": ["Against 9 binding energies of H, O and small molecules on Ru, Rh and Ir, derived from measurements, the mean absolute error was 0.33 eV (29% of the mean size) in rev-vdW-DF2, 0.49 (43%) in r²SCAN+rVV10, 0.33 (29%) in optB88-vdW and 0.29 (25%) in RPBE. In rev-vdW-DF2, all of them were too strong. RPBE's error is mostly that of NH₃ and two alkanes, which it binds too weakly or not at all. In rev-vdW-DF2, 7 differences between them of over 0.2 eV (0.61 on average) were 25% off, and 100% had the right sign. So rev-vdW-DF2 missed our pass mark (0.2 eV and 25%, with differences under 50% off and 85% right in sign). Trends between faces are barely tested. No measured case had a halogen, a precursor or a large ligand, or was on Mo or a compound.", "In all 26 whole reactions that were checked against tabulated enthalpies (of metal halides, carbonyls and RuO₄), all four methods put the way from the gaseous precursor to the film too far uphill, by a mean 1.6 to 1.9 eV a molecule (47% to 57% of the mean size). Their spread doesn't show this error, and how it's shared among the steps is unknown.", "That check is of clean faces. Among spectators only two values were checked, water's binding among O on Ru and CO's barrier to burning among O on Rh (with 0.44 of a layer, against the measured 0.5), and the mean absolute error was 0.18 eV (20% of the mean size) in rev-vdW-DF2, 0.33 (37%) in r²SCAN+rVV10, 0.18 (21%) in optB88-vdW and 0.27 (30%) in RPBE. These are too few for a pass.", "A lower arrangement may exist. A fragment that is no step's reactant has seldom had such a start.", "Of 161 random states and tops on covered faces, a search twice as long from another seed found one lower by over 0.1 eV for 29 (18%), by 1.12 eV at most, and only a higher one for 25. It found one for 1 of the 2 that had none.", "In 14 random cases with no spin in the narrower cells, VASP's r²SCAN+rVV10 gave the saddles' heights over their two ends within 0.008 eV of this program's on average (1.0% of their mean size), and 0.04 eV at worst."], "search": "The learned potential PET-MAD relaxed 56 starts, and then 32 changes to the lowest. The starts brought the free molecule down onto the layer or into a hole in it, or took its poses from the clean face, so a lower form may lie behind a barrier. Some were set aside, as it broke up (13 starts); two spectators came within bonding distance (5 starts). Another learned potential relaxed the lowest again. DFT relaxed 4 of the proposed structures.", "reaction": "Co(CO)4(g) → Co(CO)4*", "its_energy_eV": {"covered": {"rev-vdW-DF2": -1.44, "r²SCAN+rVV10": -1.51, "optB88-vdW": -1.23, "RPBE": 0.11, "range": "1.62 eV, 151% of their mean size (0.28 eV without RPBE)", "signs": "differ, but only by RPBE's"}}, "entrance": "PET-MAD pressed the molecule through the layer onto the slab and lifted it off in several ways, and DFT relaxed only the highest point of the lowest one or two, with the height of its centre held and springs that keep its bonds from stretching far, which can raise it. A point whose layer then moved by over 0.8 Å is passed over, so the easiest way in may be lower. It lay 3.8 Å from the slab, and at -0.39 eV against the free molecule in rev-vdW-DF2. So no clear barrier over the gas was seen, but the potential may hide one further in.", "in_rev-vdW-DF2": {"bonded": "Co to 1 Co and 1 Si; C to 1 Co and 1 Si; O to 1 Si", "bonds_to_the_slab_Å": {"Co1–Co(s)": [2.62], "Co1–Si(s)": [2.65], "C4–Co(s)": [1.81], "C4–Si(s)": [2.36], "O5–Si(s)": [1.83]}, "own_bonds_Å": {"Co1–C2": 1.77, "C2–O3": 1.15, "Co1–C4": 1.82, "C4–O5": 1.28, "Co1–C6": 1.8, "C6–O7": 1.15, "Co1–C8": 1.79, "C8–O9": 1.15}, "bader_charge_e": -0.86, "bader_charges_e": {"Co1": 0.56, "C2": 0.98, "O3": -1.1, "C4": 0.38, "O5": -1.29, "C6": 0.93, "O7": -1.12, "C8": 0.91, "O9": -1.12}, "work_function_eV": {"the_layer_alone": 4.77, "with_it": 5.03}, "to_the_nearest_spectators_Å": ["C4–H(l) 2.31", "C6–H(l) 2.51", "O5–H(l) 2.54"], "structure_Å": "Co1 0.00 0.00 2.42; C2 0.89 -0.49 3.87; O3 1.44 -0.84 4.81; C4 0.90 -1.30 1.52; O5 1.47 -2.44 1.70; C6 0.10 1.76 2.80; O7 0.21 2.86 3.11; C8 -1.68 -0.50 2.77; O9 -2.73 -0.78 3.16; Si(s) -1.14 0.76 0.15; Co(s) 0.99 -0.29 0.02; Si(s) 2.07 -2.65 -0.01; H(l) 2.66 -0.32 0.40; H(l) 0.80 2.68 0.57; H(l) -0.46 -3.34 0.31"}, "notes": ["On the clean face it relaxed to Co(CO)2* + 2 CO*."], "doubts": ["Some of these results are doubtful; see the notes after them."], "notes_on_the_results": {"doubts": ["On PET-MAD 14 of 56 starts of Co(CO)4* broke up, so it may split where it reaches the slab, as most of those starts put it in a ready hole in the layer. Its state is only the lowest that stayed whole."]}, "run_times": ["a search for a fragment's layers with the learned potential PET-MAD (124 atoms): 2,853 s on 16 vCPUs (AMD EPYC).", "anneals by molecular dynamics, and relaxations with a learned potential, and not DFT (111 atoms): 105 s on one shared H100.", "relaxations with a learned potential, and not DFT, 2 runs (111 to 120 atoms): 2 to 3 s each on one shared H100.", "rev-vdW-DF2 relaxation of a slab in our DFT code, 9 runs (111 to 120 atoms): 55 to 587 s each on 16 vCPUs (AMD EPYC, Intel Xeon).", "rev-vdW-DF2 single point on a slab in our DFT code, with a search for lower electronic states, 8 runs (111 to 120 atoms): 61 to 981 s each on 16 vCPUs (AMD EPYC, Intel Xeon).", "a search for a fragment's poses with the learned potential PET-MAD (105 atoms): 2,610 s on 16 vCPUs (AMD EPYC).", "a search for a fragment's poses among spectators with the learned potential PET-MAD (120 atoms): 1,114 s on 16 vCPUs (AMD EPYC).", "r²SCAN+rVV10 single point on a slab in our DFT code, with a search for lower electronic states, 4 runs (111 to 120 atoms): 184 to 638 s each on 16 vCPUs (AMD EPYC, Intel Xeon).", "optB88-vdW single point on a slab in our DFT code, with a search for lower electronic states, 3 runs (111 to 120 atoms): 59 to 143 s each on 16 vCPUs (AMD EPYC, Intel Xeon).", "RPBE single point on a slab in our DFT code, with a search for lower electronic states, 3 runs (111 to 120 atoms): 40 to 83 s each on 16 vCPUs (AMD EPYC, Intel Xeon).", "rev-vdW-DF2 force constants of an adsorbate by finite differences in our DFT code, 2 runs (120 atoms): 389 to 781 s each on 16 vCPUs (AMD EPYC, Intel Xeon).", "rev-vdW-DF2 relaxation with a molecule's height held in our DFT code, with the learned potential PET-MAD choosing the steps, 2 runs (120 atoms): 727 to 742 s each on 16 vCPUs (AMD EPYC).", "rev-vdW-DF2 single point on a slab in our DFT code, with a search for lower electronic states (120 atoms): 237 s on 32 vCPUs (AMD EPYC).", "optB88-vdW single point on a slab in our DFT code, with a search for lower electronic states (120 atoms): 220 s on 32 vCPUs (AMD EPYC).", "RPBE single point on a slab in our DFT code, with a search for lower electronic states (120 atoms): 389 s on 32 vCPUs (AMD EPYC)."]}